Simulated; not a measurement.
{"formula": "Na2CdSnS4", "space_group": "I-4", "property": "the gap and the moments in HISS, a hybrid with two range separations", "method": {"name": "a middle-range hybrid, starting from the crystal as relaxed in r²SCAN+rVV10", "program": "dft", "run_in": "HISS", "in_general": "HISS has exact exchange only at middle range (Lucero et al., 2012). Spin–orbit coupling and zero-point motion are left out. Allowing for those, in our tests it usually beat HSE06 in main-group semiconductors above 1.5 eV (tetrahedral ones mostly within 0.3), copper and silver halides, and wide-gap ionic crystals, though there it stays too narrow. Narrower gaps were too wide, and transition-metal oxides' by up to 3 eV. The DFT code gives the levels and the moments, and our own scripts find the band edges among them.", "caveats": ["The authors of HISS fitted its three parameters partly to the band gaps of a small set of solids, and this crystal may have been among them."]}, "notes": ["The DFT code calculated the crystal as relaxed in r²SCAN+rVV10, with no atom moved, in HISS, which has exact exchange only at middle range, on PBE: at most 36%, where two electrons are 0.8 Å apart, and none where they meet or are far apart."], "values": {"band_gap_by_HISS_in_eV": 3.46, "excess_of_the_least_direct_gap_over_the_band_gap_by_HISS_in_eV": 0}, "structure": {"cell": {"a": 6.538, "c": 9.685}, "sites": [["Na", "2a", 0, 0, 0], ["Na", "2c", 0, 0.5, 0.25], ["Cd", "2b", 0, 0, 0.5], ["Sn", "2d", 0, 0.5, 0.75], ["S", "8g", 0.2122, 0.2657, 0.6243]], "relaxed_in": "r²SCAN+rVV10", "starting_structure": "a calculated one from the Materials Project"}, "notes_on_the_results": {"notes": ["Band gap (HISS): 3.46 eV, direct, at Γ. r²SCAN+rVV10's own gap is 2.37 eV, and direct."]}, "run_times": {"this_calculation": ["HISS single point with band energies (8 atoms, 48 k-points, bands at 3 k-points): 2.1 min on 16 vCPUs (Intel Xeon)."]}}